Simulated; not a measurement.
{"step": "CH3C(CH2)N* → CH3CCH2* + N*", "face": "θ-CuAl₂(001)", "about": "Part of a network of reactions for the thermal atomic layer deposition of CuAl2 on itself. The slab was cut from the crystal at rev-vdW-DF2's lattice (a = 6.044, c = 4.870 Å), and is 7.1 Å thick, with its lowest 55% of atoms held and Al outermost. In rev-vdW-DF2 it had the lowest surface energy of 29 endings of 9 low-index faces that aren't polar, each in its smallest cell, at chemical potentials midway between those of the film's equilibria with its two neighbouring solids. In rev-vdW-DF2's tests of this slab with Cl, CO and an adatom, a finer k-mesh than the energies' moved an energy of adsorption by up to 0.07 eV (5.8%), a wider cell (where the site was the same) by 0.02 eV (1.8%), and more held layers by 0.10 eV (8.0%), where the percentages are of those energies' mean size. The film is taken to be this form of the crystal, though it may grow in another, or be amorphous.", "method": "Plane-wave PAW DFT in our DFT code. rev-vdW-DF2 made the structures and vibrations, from starts that learned potentials proposed, and r²SCAN+rVV10, optB88-vdW and RPBE are single points on those structures. optB88-vdW is close kin to rev-vdW-DF2, so their agreement shows little, and RPBE has no dispersion, so it binds large fragments too weakly. A star marks what is adsorbed. Each fragment is alone in its cell on a clean face, where a film that grows is crowded and rough. Energies are electronic, with no zero-point energy unless they say so. The slab is Al64Cu24, with its lowest 48 atoms held, in a cell of 1.46 nm² by 25 Å, with a dipole correction. Its k-mesh is 3×3 for structures and 3×3 for energies, which are extrapolated from a Gaussian smearing of 0.2 eV. Each energy had a search for lower electronic states. rev-vdW-DF2's also tested for a magnet, and the other methods have spin only where it found one. Wavenumbers are with the slab held still, so by the reduced mass the stretch of a bond to one of its atoms is too low, by up to about half where that atom is much the lighter. Reactants and products are each at their lowest found, and apart, from runs that aren't among those timed here. Atoms count as bonded within 1.22 times the sum of their covalent radii plus 0.1 Å, and hollows of different stacking aren't told apart.", "search": "The learned potential PET-MAD began 18 scans and 40 guesses with the bonds half made, and refined the lowest, which it also tried at 24 other places. Another learned potential climbed from 32 copies of the lowest tops. DFT tried 3 of the lowest paths, and a lower one may exist. Moves between sites and conformers are taken to be faster than the step. One calculator jumped between all these structures, which is the likely cause of any warning on its trajectory's energy.", "known_errors": ["Against 15 barriers of small molecules on Ru, Rh, Ir and NiAl, derived from measurements (three are those of functionals that match molecular beams, one of them RPBE), the mean absolute error was 0.41 eV (46% of the mean size) in rev-vdW-DF2, 0.50 (55%) in r²SCAN+rVV10, 0.35 (39%) in optB88-vdW and 0.16 (18%) in RPBE. On average rev-vdW-DF2 put the 7 from the gas 0.56 eV (77%) too low, the 5 splittings on the surface 0.29 eV (31%) too low and the 3 recombinations 0.28 eV (22%) too high. In rev-vdW-DF2, 29 differences between them of over 0.2 eV (0.87 on average) were 58% off, and 86% had the right sign. So rev-vdW-DF2 missed our pass mark (0.2 eV and 25%, with differences under 50% off and 85% right in sign). RPBE met it. Trends between faces are barely tested. No measured case had a halogen, a precursor or a large ligand, or was on Mo or a silicide.", "A random 162 steps were searched again on PET-MAD alone, about three times as hard and from another seed. In rev-vdW-DF2 its top was over 0.1 eV lower (about 14% of a typical barrier) in 24, and that much higher in 11. Only 10 of the lower ones were converged saddles that lead to the products, and those were at most 0.5 eV lower.", "As a test of the program alone, VASP made r²SCAN+rVV10 single points on the same structures for 1099 steps of smaller fragments without spin. Its barriers differed from our DFT code's by a mean 0.004 eV (0.6% of their mean size), and by at most 0.03."], "outcome": "The top is a saddle that was converged on DFT's forces, with a negative curvature along its mode. DFT relaxations from its two sides gave the structures before and after it. Those could stop at 0.05 eV/Å, so either may be a shelf and no true minimum.", "top_above_the_reactants_eV": {"rev-vdW-DF2": 1.12, "r²SCAN+rVV10": 1.34, "optB88-vdW": 0.97, "RPBE": 1.08, "range": "0.37 eV, 33% of their mean size (0.37 eV without RPBE)"}, "reaction_energy_eV": {"rev-vdW-DF2": -0.44, "r²SCAN+rVV10": -0.37, "optB88-vdW": -0.6, "RPBE": -0.46, "range": "0.23 eV, 49% of their mean size (0.23 eV without RPBE)", "signs": "agree"}, "rates": {"about": "By transition-state theory, at kT/h over the highest in free energy of the top and the two sides, with no tunnelling, diffusion or count of equivalent paths. Where two fragments meet, a constant is per site, and is to be multiplied by both coverages. The adsorbate's atoms vibrate harmonically on a rigid slab, with imaginary modes and those under 50 cm⁻¹ raised to that, which understates the entropy of what is loosely bound.", "°C": [200, 300, 400], "forward": {"rev-vdW-DF2_zero_point_change_to_the_top_eV": -0.09, "rev-vdW-DF2_prefactor_over_the_top_at_300_°C_per_s": "3.7e+12", "log10_rate_constant_per_s": {"rev-vdW-DF2": [1.6, 3.5, 4.9], "r²SCAN+rVV10": [-0.8, 1.6, 3.2], "optB88-vdW": [3.2, 4.9, 6.0], "RPBE": [2.0, 3.9, 5.2], "range": [4.0, 3.3, 2.8], "range_without_RPBE": [4.0, 3.3, 2.8]}}, "backward": {"rev-vdW-DF2_zero_point_change_to_the_top_eV": -0.02, "rev-vdW-DF2_prefactor_over_the_top_at_300_°C_per_s": "1.1e+13", "log10_rate_constant_per_s": {"rev-vdW-DF2": [-3.5, -0.6, 1.5], "r²SCAN+rVV10": [-5.1, -1.9, 0.3], "optB88-vdW": [-3.5, -0.6, 1.5], "RPBE": [-3.2, -0.3, 1.7], "range": [1.9, 1.6, 1.4], "range_without_RPBE": [1.6, 1.3, 1.2]}}}, "in_rev-vdW-DF2": {"apart": {"CH3C(CH2)N*": "C to 1 Al; N to 2 Al", "CH3CCH2*": "C to 1 Al; C to 2 Al", "N*": "N to 3 Al"}, "along_the_path": {"before": {"eV_against_the_top_on_the_structures_mesh": -1.01, "parting_C4–N9_Å": 1.46, "bonded": "C to 1 Al (×2); N to 3 Al"}, "top": {"eV_against_the_top_on_the_structures_mesh": 0.0, "parting_C4–N9_Å": 2.35, "bonded": "C to 1 Al (×2); N to 3 Al"}, "after": {"eV_against_the_top_on_the_structures_mesh": -0.67, "parting_C4–N9_Å": 3.31, "bonded": "C to 1 Al; C to 2 Al; N to 3 Al"}}, "at_the_top": {"bonds_to_the_slab_Å": {"C1–Al(s)": [2.13], "C4–Al(s)": [2.0], "N9–Al(s)": [1.82, 1.87, 1.91]}, "own_bonds_Å": {"C1–H2": 1.1, "C1–H3": 1.11, "C1–C4": 1.43, "C4–C5": 1.49, "C5–H6": 1.1, "C5–H7": 1.1, "C5–H8": 1.11}, "bader_charge_e": -3.08, "bader_charges_e": {"C1": -0.54, "H2": 0.0, "H3": 0.02, "C4": -0.48, "C5": 0.04, "H6": 0.0, "H7": 0.01, "H8": 0.02, "N9": -2.15}, "work_function_eV": {"clean": 4.06, "with_it": 3.9}, "largest_move_of_a_slab_atom_Å": 0.55, "wavenumbers_cm-1": "116i 101 156 203 234 285 362 416 473 518 621 631 835 918 969 988 1144 1219 1329 1375 1400 1428 2838 2895 2943 2946 3013", "structure_Å": "C1 0.00 0.00 2.27; H2 0.18 -0.64 3.15; H3 -1.08 0.07 2.04; C4 0.58 1.31 2.26; C5 1.22 1.82 3.51; H6 1.86 2.70 3.34; H7 1.80 1.04 4.04; H8 0.40 2.12 4.19; N9 2.54 1.38 0.96; Al(s) 0.00 -0.99 0.38; Al(s) 0.84 2.07 0.43; Al(s) 3.05 -0.15 0.11; Al(s) 3.71 2.66 0.28"}}, "run_times": ["a search for a fragment's poses with the learned potential PET-MAD (97 atoms): 439 s on 16 vCPUs (AMD EPYC).", "a search for a step's saddles with the learned potential PET-MAD (97 atoms): 863 s on 16 vCPUs (AMD EPYC).", "rev-vdW-DF2 search for a saddle and its ends in our DFT code, with the learned potential PET-MAD choosing the steps (97 atoms): 1,273 s on 16 vCPUs (AMD EPYC).", "rev-vdW-DF2 relaxation of a slab in our DFT code (88 atoms): 45 s on 16 vCPUs (AMD EPYC).", "rev-vdW-DF2 single point on a slab in our DFT code, with a search for lower electronic states, 3 runs (88 to 97 atoms): 29 to 371 s each on 16 vCPUs (AMD EPYC, Intel Xeon).", "r²SCAN+rVV10 single point on a slab in our DFT code, with a search for lower electronic states, 2 runs (88 to 97 atoms): 112 to 177 s each on 16 vCPUs (AMD EPYC).", "optB88-vdW single point on a slab in our DFT code, with a search for lower electronic states, 2 runs (88 to 97 atoms): 32 to 55 s each on 16 vCPUs (AMD EPYC).", "RPBE single point on a slab in our DFT code, with a search for lower electronic states, 2 runs (88 to 97 atoms): 34 to 79 s each on 16 vCPUs (AMD EPYC, Intel Xeon).", "searches for saddles and their ends with a learned potential, and not DFT (97 atoms): 33 s on one shared H100.", "rev-vdW-DF2 force constants of an adsorbate by finite differences in our DFT code, 2 runs (97 atoms): 796 to 1,231 s each on 16 vCPUs (AMD EPYC, Intel Xeon)."]}